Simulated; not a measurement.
{"title": "The residual resistivity of Ir (fcc) with Si on sites of Ir, 5.8 for each 100 of all its sites", "composition, at.%": {"Ir": 94.2, "Si": 5.8}, "the perfect crystal": "Ir (fcc), Fm-3m (225)", "series": ["The residual resistivity of Ir (fcc) with Si on sites of Ir", "The residual resistivity of Ir (fcc) with defects, about 6 for each 100 of all the crystal's sites", "The residual resistivity of metals with Si on sites of the host, about 6 for each 100 of all the crystal's sites"], "method": "The Kubo–Greenwood formula, summed by our own script on the levels and velocities of plane-wave PAW DFT in VASP 6.6.1, in r²SCAN, PBEsol and LDA, all on structures that PBEsol relaxed at 400 eV on 2×2×2 k-points. Each method has one self-consistent run on each cell, on 8 other inequivalent k-points, at 400 eV, with a Gaussian smearing of 0.1 eV and the PBE PAW datasets Si and Ir. The runs have no spin, and no moments were tried. A periodic cell conducts perfectly by itself, so each one's conductivity, as a mean over directions, was summed with an added scattering rate η of 0.1 to 0.5 eV (a Lorentzian's half width), and fitted to 1/(ρ + aη) + cη. The result is the cells' mean ρ, and the extrapolation is our own. The atoms are at rest, so it leaves out phonons, as well as grain boundaries, surfaces, spin–orbit coupling and localisation beyond the cell.", "structures found by": "Three supercells of different shapes each had 208 Ir sites. In each, 12 random Ir atoms were replaced by Si. Each cell was shaken and relaxed on the learned potential PET-MAD, and PBEsol then relaxed its atoms and its cell. The disorder is frozen in, and wasn't annealed. We didn't calculate whether the crystal would hold so much, or would hold it in this form, so a real film may instead have other defects, clusters or a second phase.", "our tests": "We compared about 680 of our results with about 3 defects for each 100 sites, in PBEsol, with the dilute limit by another method and program, which they needn't match exactly. In hosts with ample carriers, about 530 defects with no spin gave a median of 0.99 times that limit, with four fifths between 0.78 and 1.22 times, and all between 0.3 and 2.5. Another 70 weak scatterers, whose limit is under 5 µΩ·cm, gave 0.8 to 2.3 times, and 34 that were run with spin 0.2 to 1.9. In semimetals and other hosts with few carriers, 46 gave 0.1 to 3.3 times. That leaves out the cases that we call unresolved and ten whose guests lay in another place, and no larger amount was compared. The functionals share these errors, so their spread is no bound on them.", "lab check": "This method narrowly passed its lab check on crystals. r²SCAN (or PBEsol, for three with moments) was off by a factor of 1.32 on average, where our limit for passing is 1.35, against the measured residual resistivities of 21 crystals with 2 to 26% of vacancies or solutes. It gave 0.6 to 1.3 times the measured value, but 3.5 times for one nitride whose perfect crystal is unstable. It put in the right order all ten pairs that differ only in amount, and whose measured values differ by over 20%. None had interstitials or exchanged atoms, and none was of NiAl, TiN, Ru, Mo, Rh or Ir.", "results": {"r²SCAN": {"the residual resistivity, in µΩ·cm": 25.6, "the same from each cell alone, µΩ·cm": [25.7, 26.4, 24.7], "the same from η of 0.2 to 0.6 eV, µΩ·cm": 26.3, "the same for the perfect crystal, which should give zero, µΩ·cm": 0.1, "states at the Fermi level, per eV and atom": 0.82, "the perfect crystal's states there": 0.81}, "PBEsol": {"the residual resistivity, in µΩ·cm": 25.4, "the same from each cell alone, µΩ·cm": [25.7, 25.8, 24.6], "the same from η of 0.2 to 0.6 eV, µΩ·cm": 26.1, "the same for the perfect crystal, which should give zero, µΩ·cm": 0.1, "states at the Fermi level, per eV and atom": 0.87, "the perfect crystal's states there": 0.84}, "LDA": {"the residual resistivity, in µΩ·cm": 25.1, "the same from each cell alone, µΩ·cm": [25.3, 25.7, 24.4], "the same from η of 0.2 to 0.6 eV, µΩ·cm": 25.8, "the same for the perfect crystal, which should give zero, µΩ·cm": 0.1, "states at the Fermi level, per eV and atom": 0.87, "the perfect crystal's states there": 0.84}}, "the methods' range, as % of their mean": 2, "the resistivity over the number of defects for each 100 of all the sites, µΩ·cm": {"r²SCAN": 4.4, "PBEsol": 4.4, "LDA": 4.4}, "each element's rough share of the states at the Fermi level within the atoms' spheres, in r²SCAN, %": {"Ir": 100, "Si": 0}, "the relaxed cells, in PBEsol": {"density, g/cm³": 21.7, "the perfect crystal's density, g/cm³": 22.6, "swelling over the perfect crystal with as many sites, % by volume (unsure by 0.5 points or more)": -0.6, "the largest principal strain of any cell against the perfect crystal, at equal volumes, % (unsure by up to 2 points)": 0.2, "rms move of the atoms from their sites, Å": 0.05, "shortest and typical distance from an atom of the first element to the nearest of the second, Å": {"Si–Si": [2.91, 3.5], "Si–Ir": [2.47, 2.6], "Ir–Ir": [2.61, 2.68]}}, "the first cell": {"vectors, Å": [[3.829, -9.558, 9.572], [3.823, -7.65, -11.488], [13.39, 5.735, 0.005]], "atoms, Å": [["Si", 17.22, -11.49, -1.89], ["Si", 9.58, -7.65, -5.74], ["Si", 11.4, -11.38, -0.1], ["Si", 15.3, -7.65, -0.03], ["Si", 13.5, -11.38, 1.99], ["Si", 7.56, -3.92, -7.56], ["Si", 5.7, -9.54, -3.83], ["Si", 15.32, -0.02, -3.82], ["Si", 15.28, 0.01, 0.0], ["Si", 7.66, -1.91, -1.91], ["Si", 7.59, -3.84, 3.76], ["Si", 9.65, -3.82, 5.85], ["Ir", 17.2, -3.83, -9.57], ["Ir", 17.21, -5.75, -7.65], ["Ir", 17.23, -7.64, -5.75], ["Ir", 15.31, -11.48, -3.83], ["Ir", 17.22, -9.56, -3.83], ["Ir", 19.14, -7.65, -3.82], ["Ir", 15.31, -13.37, -1.9], ["Ir", 19.11, -9.58, -1.91], ["Ir", 11.47, -5.72, -9.58], ["Ir", 13.38, -3.82, -9.58], ["Ir", 15.29, -1.91, -9.57], ["Ir", 9.57, -9.57, -7.67], ["Ir", 11.47, -7.67, -7.66], ["Ir", 13.38, -5.75, -7.65], ["Ir", 15.3, -3.83, -7.67], ["Ir", 9.57, -11.45, -5.75], ["Ir", 11.4, -9.49, -5.71], ["Ir", 13.38, -7.67, -5.76], ["Ir", 15.3, -5.73, -5.73], ["Ir", 17.24, -3.83, -5.73], ["Ir", 9.59, -13.38, -3.85], ["Ir", 11.49, -11.45, -3.82], ["Ir", 13.39, -9.57, -3.84], ["Ir", 15.3, -7.66, -3.83], ["Ir", 17.23, -5.73, -3.82], ["Ir", 9.56, -15.29, -1.92], ["Ir", 11.48, -13.39, -1.91], ["Ir", 13.39, -11.47, -1.89], ["Ir", 15.33, -9.58, -1.93], ["Ir", 17.19, -7.66, -1.89], ["Ir", 15.29, -11.46, 0.0], ["Ir", 17.2, -9.56, 0.0], ["Ir", 19.13, -7.65, 0.0], ["Ir", 5.73, -7.65, -9.58], ["Ir", 7.65, -5.72, -9.57], ["Ir", 9.29, -3.56, -9.3], ["Ir", 5.74, -9.56, -7.65], ["Ir", 7.67, -7.63, -7.63], ["Ir", 9.57, -5.74, -7.66], ["Ir", 11.46, -3.84, -7.67], ["Ir", 13.37, -1.91, -7.65], ["Ir", 15.3, 0.0, -7.65], ["Ir", 5.75, -11.48, -5.74], ["Ir", 7.66, -9.55, -5.74], ["Ir", 11.46, -5.76, -5.74], ["Ir", 13.39, -3.83, -5.75], ["Ir", 15.29, -1.92, -5.73], ["Ir", 7.62, -11.43, -3.84], ["Ir", 9.54, -9.54, -3.83], ["Ir", 11.45, -7.63, -3.84], ["Ir", 13.4, -5.74, -3.83], ["Ir", 15.3, -3.83, -3.83], ["Ir", 7.65, -13.38, -1.93], ["Ir", 9.56, -11.48, -1.91], ["Ir", 11.49, -9.57, -1.91], ["Ir", 13.41, -7.62, -1.91], ["Ir", 15.32, -5.74, -1.91], ["Ir", 17.23, -3.82, -1.92], ["Ir", 7.64, -15.31, 0.0], ["Ir", 9.55, -13.39, -0.01], ["Ir", 13.48, -9.47, -0.03], ["Ir", 17.21, -5.74, 0.0], ["Ir", 15.31, -9.55, 1.92], ["Ir", 17.22, -7.64, 1.91], ["Ir", 3.82, -7.66, -7.64], ["Ir", 5.76, -5.73, -7.66], ["Ir", 5.73, -7.68, -5.73], ["Ir", 7.65, -5.76, -5.73], ["Ir", 9.55, -3.84, -5.76], ["Ir", 11.47, -1.93, -5.76], ["Ir", 13.4, 0.0, -5.73], ["Ir", 7.63, -7.66, -3.82], ["Ir", 9.56, -5.74, -3.83], ["Ir", 11.47, -3.84, -3.83], ["Ir", 13.41, -1.89, -3.82], ["Ir", 5.74, -11.47, -1.93], ["Ir", 7.64, -9.55, -1.92], ["Ir", 9.56, -7.64, -1.92], ["Ir", 11.49, -5.76, -1.92], ["Ir", 13.37, -3.83, -1.91], ["Ir", 15.29, -1.9, -1.91], ["Ir", 7.66, -11.46, -0.01], ["Ir", 9.57, -9.55, 0.01], ["Ir", 11.49, -7.66, 0.0], ["Ir", 13.41, -5.76, 0.0], ["Ir", 15.29, -3.83, 0.02], ["Ir", 7.66, -13.39, 1.91], ["Ir", 9.64, -11.54, 1.88], ["Ir", 11.58, -9.71, 1.82], ["Ir", 13.4, -7.65, 1.91], ["Ir", 15.31, -5.75, 1.9], ["Ir", 17.22, -3.83, 1.92], ["Ir", 13.4, -9.54, 3.85], ["Ir", 15.32, -7.64, 3.83], ["Ir", 17.22, -5.75, 3.82], ["Ir", 3.81, -5.74, -5.73], ["Ir", 5.73, -3.83, -5.72], ["Ir", 7.68, -1.95, -5.78], ["Ir", 3.81, -7.64, -3.82], ["Ir", 5.74, -5.74, -3.83], ["Ir", 7.65, -3.82, -3.82], ["Ir", 9.55, -1.92, -3.82], ["Ir", 11.48, 0.0, -3.83], ["Ir", 13.41, 1.89, -3.82], ["Ir", 5.72, -7.66, -1.92], ["Ir", 7.64, -5.74, -1.91], ["Ir", 9.55, -3.81, -1.92], ["Ir", 11.48, -1.91, -1.92], ["Ir", 13.39, 0.0, -1.91], ["Ir", 5.74, -9.57, 0.0], ["Ir", 7.64, -7.65, -0.01], ["Ir", 9.58, -5.74, 0.0], ["Ir", 11.47, -3.83, 0.0], ["Ir", 13.39, -1.9, 0.0], ["Ir", 5.76, -11.47, 1.91], ["Ir", 7.67, -9.55, 1.92], ["Ir", 9.58, -7.66, 1.91], ["Ir", 11.49, -5.75, 1.92], ["Ir", 13.39, -3.83, 1.91], ["Ir", 15.3, -1.89, 1.9], ["Ir", 7.67, -11.47, 3.82], ["Ir", 9.6, -9.58, 3.8], ["Ir", 11.49, -7.66, 3.82], ["Ir", 13.39, -5.74, 3.83], ["Ir", 15.31, -3.82, 3.84], ["Ir", 13.41, -7.66, 5.75], ["Ir", 15.31, -5.72, 5.75], ["Ir", 17.23, -3.82, 5.74], ["Ir", 1.92, -3.84, -5.72], ["Ir", 3.8, -3.85, -3.82], ["Ir", 5.75, -1.9, -3.8], ["Ir", 7.64, -0.02, -3.82], ["Ir", 3.8, -5.74, -1.91], ["Ir", 5.74, -3.82, -1.91], ["Ir", 9.56, -0.01, -1.91], ["Ir", 11.49, 1.92, -1.91], ["Ir", 13.38, 3.81, -1.91], ["Ir", 3.82, -7.64, -0.01], ["Ir", 5.74, -5.73, 0.02], ["Ir", 7.65, -3.81, -0.01], ["Ir", 9.57, -1.92, -0.01], ["Ir", 11.47, 0.0, 0.02], ["Ir", 13.43, 1.88, 0.0], ["Ir", 5.74, -7.66, 1.92], ["Ir", 7.66, -5.74, 1.92], ["Ir", 9.56, -3.84, 1.92], ["Ir", 11.45, -1.91, 1.95], ["Ir", 13.4, 0.0, 1.91], ["Ir", 5.74, -9.57, 3.84], ["Ir", 7.67, -7.63, 3.83], ["Ir", 9.59, -5.76, 3.8], ["Ir", 11.47, -3.83, 3.83], ["Ir", 13.37, -1.91, 3.82], ["Ir", 15.31, -0.01, 3.81], ["Ir", 5.76, -11.47, 5.73], ["Ir", 7.66, -9.54, 5.74], ["Ir", 9.57, -7.64, 5.73], ["Ir", 11.46, -5.73, 5.74], ["Ir", 13.39, -3.83, 5.75], ["Ir", 15.3, -1.91, 5.73], ["Ir", 11.48, -7.66, 7.66], ["Ir", 13.39, -5.74, 7.67], ["Ir", 15.29, -3.81, 7.67], ["Ir", 1.93, -3.82, -1.92], ["Ir", 3.84, -1.91, -1.91], ["Ir", 5.74, 0.02, -1.91], ["Ir", 3.8, -3.85, -0.01], ["Ir", 5.76, -1.91, -0.02], ["Ir", 7.65, -0.01, -0.02], ["Ir", 9.56, 1.91, 0.01], ["Ir", 11.45, 3.85, 0.0], ["Ir", 3.82, -5.74, 1.9], ["Ir", 5.75, -3.84, 1.91], ["Ir", 7.66, -1.91, 1.91], ["Ir", 9.57, 0.0, 1.91], ["Ir", 11.48, 1.92, 1.92], ["Ir", 3.83, -7.65, 3.82], ["Ir", 5.75, -5.73, 3.84], ["Ir", 9.45, -2.1, 3.94], ["Ir", 11.46, 0.0, 3.84], ["Ir", 5.74, -7.64, 5.74], ["Ir", 7.74, -5.57, 5.66], ["Ir", 11.47, -1.91, 5.74], ["Ir", 5.74, -9.57, 7.65], ["Ir", 7.64, -7.63, 7.65], ["Ir", 9.57, -5.75, 7.67], ["Ir", 1.91, -1.91, 0.0], ["Ir", 3.83, 0.01, 0.0], ["Ir", 5.74, 1.93, 0.03], ["Ir", 1.92, -3.83, 1.91], ["Ir", 3.82, -1.9, 1.92], ["Ir", 5.74, 0.01, 1.9], ["Ir", 3.84, -3.82, 3.82], ["Ir", 3.83, -5.74, 5.75], ["Ir", 3.83, -7.64, 7.65], ["Ir", 0.01, 0.0, 0.0]]}, "run_times": ["relaxations with the learned potential PET-MAD, and not DFT, 4 runs (208 atoms): 32 to 76 s each on 4 vCPUs (AMD EPYC).", "PBEsol relaxation, in VASP, 4 runs (208 atoms): 1,807 to 3,843 s each on 32 vCPUs (AMD EPYC, Intel Xeon).", "r²SCAN single point with optical matrix elements, in VASP, 6 runs (208 atoms): 3,081 to 8,088 s each on 32 vCPUs (AMD EPYC, Intel Xeon).", "PBEsol single point with optical matrix elements, in VASP, 6 runs (208 atoms): 2,370 to 6,880 s each on 32 vCPUs (AMD EPYC, Intel Xeon).", "LDA single point with optical matrix elements, in VASP, 6 runs (208 atoms): 1,721 to 4,884 s each on 32 vCPUs (AMD EPYC, Intel Xeon)."]}